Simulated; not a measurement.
{"formula": "Sr3Cr2O8", "space_group": "C2", "property": "the electronic and static permittivities, Born charges and optical vibrations at Γ", "method": {"name": "the dielectric response, starting from the crystal as relaxed in PBE+U (U = 2.8 eV on Cr)", "program": "our DFT code", "run_in": "PBE+U", "as_run": ["Our DFT code calculated the response to a field and the vibrations at Γ by perturbation theory in PBE+U, for the relaxed crystal, in its magnetic order."], "by_quantity": ["birefringence: PBE+U, of the electrons alone, at long wavelengths; in size", "refractive index: PBE+U, of the electrons alone, at long wavelengths"], "in_general": "Perturbation theory gives the electronic permittivity and, except in most magnets, the Born charges. Where it can't take the ground state's functional, another stands in. Harmonic vibrations give the ions' part. Against measurements, r²SCAN's electronic permittivity was typically 5% off (HSE06's 2%), at worst 31% high or 66% low, and the top frequency 3%. Across 120 crystals, r²SCAN's static permittivity was typically 4% off below 20, and 21% above. Our DFT code gives the electrons' response and force constants. A repeat uses VASP. Our own scripts take slopes where runs give only forces or Berry phases, impose symmetry and sum rules, find the modes, and apply Gonze and Lee's formulas.", "caveats": ["In our tests r²SCAN's ε∞ was 7% above measurement in GaAs, but 29% in Cu₂O, whose band edge has d states."]}, "notes": ["Our DFT code calculated the response to a field and the vibrations at Γ by perturbation theory in PBE+U, for the relaxed crystal, in its magnetic order."], "caution": "Some of these results are doubtful; see the notes after them.", "values": {"electronic_permittivity": 4.94, "static_permittivity": null, "refractive_index": 2.222, "birefringence": 0.097, "lowest_optical_vibration_at_Γ_in_cm⁻¹": -52, "highest_vibration_at_Γ_without_the_longitudinal_shift_in_cm⁻¹": 836, "highest_vibration_at_Γ_with_the_longitudinal_shift_in_cm⁻¹": 901}, "structure": {"cell": {"a": 9.801, "b": 5.619, "c": 7.497, "beta": 115.76}, "sites": [["Sr", "2a", 0, 0, 0], ["Sr", "4c", 0.203, 0.042, 0.6093], ["Cr", "4c", 0.0941, 0.5405, 0.7836], ["O", "4c", 0.0089, 0.2839, 0.2968], ["O", "4c", 0.0263, 0.7783, 0.3145], ["O", "4c", 0.1739, 0.5884, 0.0308], ["O", "4c", 0.2315, 0.5447, 0.6986]], "relaxed_in": "PBE+U (U = 2.8 eV on Cr)", "starting_structure": "a measured one from the Crystallography Open Database"}, "notes_on_the_results": {"notes": ["Electronic permittivity ε∞, with the ions held: 5.06 along b, and from 4.66 to 5.09 in the plane of a and c, with a mean of 4.94. Well below the gap and above the vibrations, the mean gives a refractive index of 2.222, and the birefringence is 0.097. In PBE+U, whose gaps are usually too narrow, the least direct gap is only 0.61 eV, so the index and the figures that follow from it may be too large. In our tests r²SCAN's ε∞ was 7% above measurement in GaAs, but 29% in Cu₂O, whose band edge has d states.", "Born charges in e, as means over directions, with their range over an element's sites: Sr +2.66 to +2.91, Cr +3.48, O −1.98 to −1.88.", "The static permittivity is too unsure to count as a result. A vibration at Γ is imaginary, at 52i cm⁻¹, so in PBE+U the crystal would distort, unless zero-point motion or heat holds it. The ions' response holds only at a minimum. Moving the atoms along the vibration at 52i cm⁻¹ would lower the space group to P1. From the electrons and the real vibrations alone, the static permittivity would be 31.0 along b, and from 13.1 to 39.9 in the plane of a and c, with a mean of 28.0.", "Optical vibrations at Γ, without the longitudinal shift, run from 52i to 836 cm⁻¹, and number 36. The lowest one's kinetic energy is 100% O, and the highest one's 74% O and 26% Cr. With the field that a long polar wave brings, the highest frequency in any direction is 901 cm⁻¹.", "By site, the lowest vibration's kinetic energy is 38% O2, 32% O4 and 30% O1."], "on_the_method": {"caveats": ["In PBE+U, whose gaps are usually too narrow, the least direct gap is only 0.61 eV, so the index and the figures that follow from it may be too large.", "The static permittivity is too unsure to count as a result. A vibration at Γ is imaginary, at 52i cm⁻¹, so in PBE+U the crystal would distort, unless zero-point motion or heat holds it."]}}, "run_times": {"this_calculation": ["Our DFT code, PBE+U DFPT Γ-point phonons, permittivity and Born charges with their ground state (13 atoms, 192 k-points, 768-point k-mesh for the field's response in a reduced basis, 1,536-point k-mesh for the sum of the electric susceptibility, spin-polarised): 56 min on 16 vCPUs (Intel Xeon)."]}}